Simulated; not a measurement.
{"formula": "UHSe2", "space_group": "R3m", "property": "Bader charges", "method": {"name": "r²SCAN+rVV10, with Bader's analysis of the density", "program": "our DFT code", "known_error": "In our tests on over 100 crystals, our DFT code's and VASP's mean charges of an element differed by 0.01 e in the median, and by about 0.3 e at most, in perchlorates, where our DFT code's match a calculation with all the electrons."}, "notes": ["A Bader charge is not an oxidation state: in a salt it's usually smaller, and in an alloy it also counts how the atoms share the space.", "Our own script averages the atoms' charges, and gives any maximum of the density on a bond between two like atoms of a non-metal or metalloid to those atoms.", "The values leave out spin–orbit coupling.", "The remaining notes are on the crystal's structure and ground state.", "A partly filled 5f shell has several states in r²SCAN, and a calculation can end in one that is up to 0.1 eV per atom above the lowest, with another gap and another ranking of the magnetic orders.", "The ground state's moments on uranium are the spins alone, without the orbital moments that spin–orbit coupling brings. The real moments on uranium, and their order, may be quite different, or they may vanish.", "r²SCAN puts the filled 5f levels of uranium too high and the empty ones too low, so the real gap may be much wider than r²SCAN's.", "With spin–orbit coupling a gap in r²SCAN+rVV10 is usually too narrow, so it needn't be nearer the real one than the gap without.", "r²SCAN+rVV10 can choose the wrong magnetic order, or give one to a crystal that really has none."], "caution": "The crystal's structure or ground state is in some doubt; see the notes after the results.", "values": {"mean_charges_e": {"U": 1.96, "H": -0.49, "Se": -0.74}, "mean_basin_volumes_Å3": {"U": 17.8, "H": 5.5, "Se": 29.8}}, "structure": {"cell": {"a": 3.808, "c": 19.804}, "sites": [["U", "3a", 0, 0, 0], ["H", "3a", 0, 0, 0.3334], ["Se", "3a", 0, 0, 0.5773], ["Se", "3a", 0, 0, 0.7559]], "relaxed_in": "r²SCAN+rVV10", "starting_structure": "a calculated one from the Alexandria database"}, "ground_state": {"method": "r²SCAN+rVV10", "program": "our DFT code", "energy_above_hull_meV_per_atom": 89, "magnetic_order": "antiferromagnetic", "kind_of_order_is_decided_in_this_method": false}, "notes_on_the_results": {"notes": ["The remaining notes are on the crystal's structure and ground state.", "The magnetic order is undecided, since the lowest states are too close to rank with confidence."]}, "run_times": {"this_property": ["Our DFT code, r²SCAN+rVV10 single point with Bader charges (8 atoms, 256 k-points, spin-polarised): 97 s on 4 vCPUs (Intel Xeon)."]}}